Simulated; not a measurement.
{"formula": "CmPt2Sn", "space_group": "P6_3/mmc", "property": "magnetic ground state among collinear orders", "method": {"name": "r²SCAN", "program": "dft", "known_error": "On compounds of Ce, Yb and the actinides in our tests, it told rightly whether a magnet has a net moment or is an antiferromagnet in 29 of 41, and gave moments to 30 of 43 that have no magnetic order."}, "notes": ["The moments are spins alone, and a site's is that within a sphere whose radius is about 0.4 of its atom's shortest bond.", "The values with spin–orbit coupling rest on a further run, with no atom moved and the spins started along c. All the others leave it out.", "Nearly all the compounds of Cm from which the hull is built are copies of like elements' compounds, so a missing competing phase is likelier than usual.", "r²SCAN can choose the wrong magnetic order in a metal."], "caution": "Some of these results are doubtful; see the notes after them.", "values": {"magnetic_order": "antiferromagnetic", "kind_of_order_is_decided_in_this_method": true, "net_moment_μB_per_formula_unit": 0.0, "site_moments_μB": {"Cm": [6.83, -6.83]}, "with_spin_orbit": {"sizes_of_spin_moments_μB": {"Cm": 6.66}}, "without_it_on_the_same_k_points": {"sizes_of_spin_moments_μB": {"Cm": 6.83}}, "list_of_orders": [{"order": "the ground state's order (spins opposed in 2/3 of the Cm–Cm pairs at 4.57 Å and 1/3 at 5.32 Å)", "energy_meV_per_magnetic_atom": -4.4}, {"order": "spins opposed in 2/3 of the Cm–Cm pairs at 4.57 Å and half at 5.32 Å", "energy_meV_per_magnetic_atom": -4.0}, {"order": "spins opposed in 2/3 of the Cm–Cm pairs at 4.57 Å and 2/3 at 5.32 Å", "energy_meV_per_magnetic_atom": -0.2}, {"order": "parallel spins", "energy_meV_per_magnetic_atom": 0}]}, "structure": {"cell": {"a": 4.565, "c": 9.246}, "sites": [["Cm", "2c", "1/3", "2/3", 0.25], ["Pt", "4f", "1/3", "2/3", 0.586], ["Sn", "2a", 0, 0, 0]], "relaxed_in": "r²SCAN", "starting_structure": "a calculated one, made by putting other elements into a structure from the Materials Project or the Crystallography Open Database, with its cell estimated from like compounds, by learned potentials and a fit to DFT's volumes"}, "ground_state": {"method": "r²SCAN", "program": "dft", "energy_above_hull_meV_per_atom": 8}, "notes_on_the_results": {"notes": ["By their coarse meshes of k-points, the list's energies can be several meV off.", "Spins are opposed in 2/3 of the Cm–Cm pairs at 4.57 Å and in 1/3 at 5.32 Å. The spins form (100) layers 1.3 to 2.6 Å apart, two up and two down.", "This is the lowest state found from six collinear starts. The list's distances and energies, per Cm, are from rougher runs with fewer k-points, on the structure relaxed from parallel spins. With the full k-points, and relaxed only where that promised a gain, this state lies 7.1 meV per Cm below parallel spins. Relaxing this order promised next to no gain, so its structure is the one to which the parallel start relaxed. The list leaves out further states, from +3.0 up."]}}